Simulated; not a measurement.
{"material": "ZrO2 with Ho on 18.8% of the cation sites and compensating vacancies on 4.69% of the O sites, stress-free", "series": ["ZrO2 with 6 X on cation sites and 3 anion vacancies, in a cell of 32 formula units, stress-free: the element X changes", "Fluorite oxides with 6 Ho on cation sites and 3 anion vacancies, in a cell of 32 formula units, stress-free: the host changes", "ZrO2 with 2n Ho on cation sites and n anion vacancies, in a cell of 32 formula units, stress-free: the number n changes"], "method": "Plane-wave PAW DFT in our DFT code, with static nuclei, in a neutral periodic cell of 32 formula units, Zr26Ho6O61. Structures were searched with the learned potential PET-MAD, which also proposed the steps, and relaxed on r²SCAN+rVV10's forces at the k-point (¼, ¼, ¼). Values in r²SCAN, PBEsol and LDA are each relaxed again in that functional, on its own lattice, and HSE06's are single points on the r²SCAN+rVV10 structures. Energies, gaps and charges are taken on four k-points that include Γ, after a search for lower electronic states, which also tries spin in the main method, and in the others if the gap is narrow. A gap is between the last filled and the first empty level there, a defect's included. The smooth cutoff is centred at 570 eV, or 510 eV in HSE06. The cell's edges are free and its angles held, but for the monoclinic phase's own. The polar phase's long axis is a, its polar and spacer layers alternate along b, and its polar axis is c. Space groups are those of the pure oxides. Each phase was tested for a plateau by relaxing its atoms further, towards 0.001 eV/Å, and then its cell if they moved, and any fall of over 0.5 meV per formula unit was kept. The cations are in one fixed quasi-random arrangement. The 4f shell of Ho is held in the core. VASP 6.6.1 repeated the r²SCAN+rVV10 points at (¼, ¼, ¼) and 600 eV. Coordinations are Hoppe's effective ones, with their weighted bond lengths. PET-MAD tried each compensating vacancy or guest anion on each site in turn, separately in each stress-free phase. With several such vacancies that reaches only a few of their arrangements, so a phase's lowest one may lie several to tens of meV per formula unit under the one that is given. The search for the tetragonal phase leans against forms in which Hf and Zr lose their eighth bond, and of two searches for a sevenfold phase, one that keeps it whole is preferred to one that half collapses. Two cells' levels are lined up by the mean electrostatic potential at their O atoms. There is no vibrational, surface or interface energy.", "known_errors": ["The checks against measurements give mean differences, for r²SCAN+rVV10 unless another method is named. Our marks were set beforehand. A value's is in brackets, and changes between compositions or stresses have to be within 50% of their size, with 80% going the right way.", "The polar phase's lattice constants, against measured ones of HfO2 with Ce, Y or Zr and of ZrO2: 0.6% off on 16 values (mark 1%). This met our marks.", "The HSE06 gap, against a film of Hf0.5Zr0.5O2: 6% too high on 1 value (mark 10%). This met our marks.", "The tetragonal phase's energy over the monoclinic's at 0 K, against the heats of that change in hot HfO2 and ZrO2: 28% too high on 2 values (mark 30%); the change is 98% off. This missed our marks.", "Whether the dopants with which one lab found a high remanent polarisation (Y, La, Sr, Ba, Nd, Sm and Er) favour polar over monoclinic HfO2, at 6.25%, more than those with a low one (Al, Ga, In, Mg, Co and Ni): 42 of 42 pairs go the right way. This met our marks. The order within either group wasn't tested.", "Which way HfO2's phases move with more Y, Sr, Ba, Mg or Ce, against experiment: 5 of 6 go the right way. This met our marks. The wrong one is Mg's.", "Other dopants weren't checked, nor the effects of vacancies or strain.", "VASP's r²SCAN+rVV10 differs by 6% on 23 energies (of 36 meV per formula unit on average).", "In undoped crystals, on 33 energies (of 47 meV per formula unit on average), the differences from the RPA are 6% for r²SCAN+rVV10, 33% for r²SCAN, 13% for PBEsol, 35% for LDA and 50% for HSE06.", "A doped cell's stress-free phases are searched twice, the second time harder. So a lower form may remain.", "Another quasi-random arrangement of the dopants changed 84 energies between phases by 24% on average, and 28 meV per formula unit at most."], "doubts": ["Some of these results are doubtful; see the notes after them."], "energy_over_the_polar_phase_meV_per_formula_unit": {"monoclinic (P2₁/c)": {"r²SCAN+rVV10": -7.8, "r²SCAN": -24.5, "PBEsol": -22.5, "HSE06": -36.7, "r²SCAN+rVV10 in VASP": -8.2, "methods_agree_on_the_sign": "yes among these, but the polar phase isn't kept in LDA"}, "antipolar orthorhombic (Pbca)": {"r²SCAN+rVV10": -10.4, "r²SCAN": -8.8, "PBEsol": -8.0, "HSE06": -8.0, "r²SCAN+rVV10 in VASP": -8.7, "methods_agree_on_the_sign": "yes among these, but the polar phase isn't kept in LDA"}, "tetragonal (P4₂/nmc)": {"r²SCAN+rVV10": -73.7, "r²SCAN": -65.7, "PBEsol": -68.0, "HSE06": -64.2, "r²SCAN+rVV10 in VASP": -72.8, "methods_agree_on_the_sign": "yes among these, but the polar phase isn't kept in LDA"}}, "lowest_of_these": {"r²SCAN+rVV10": "tetragonal", "r²SCAN": "tetragonal", "PBEsol": "tetragonal", "HSE06": "tetragonal", "r²SCAN+rVV10 in VASP": "tetragonal"}, "r²SCAN+rVV10_over_the_polar_phase_in_two_other_quasi_random_arrangements_searched_once_meV_per_formula_unit": ["no polar phase was found", "no polar phase was found"], "changes": {"from": "ZrO2, stress-free", "the monoclinic (P2₁/c) phase's energy over the polar phase's, in meV per formula unit": {"r²SCAN+rVV10": 26.4, "r²SCAN": 25.9, "PBEsol": 30.2, "HSE06": 26.0, "methods_agree_on_the_sign": "yes among these, but the polar phase isn't kept in LDA"}, "the antipolar orthorhombic (Pbca) phase's energy over the polar phase's, in meV per formula unit": {"r²SCAN+rVV10": 3.4, "r²SCAN": 1.2, "PBEsol": 3.2, "HSE06": -0.6, "methods_agree_on_the_sign": "too close to tell among these, but the polar phase isn't kept in LDA"}, "the tetragonal (P4₂/nmc) phase's energy over the polar phase's, in meV per formula unit": {"r²SCAN+rVV10": -100.5, "r²SCAN": -96.1, "PBEsol": -94.0, "HSE06": -95.9, "methods_agree_on_the_sign": "yes among these, but the polar phase isn't kept in LDA"}, "the polar phase's gap, in eV": {"r²SCAN+rVV10": -0.5, "r²SCAN": -0.46, "PBEsol": -0.38, "HSE06": -0.5, "methods_agree_on_the_sign": "yes among these, but the polar phase isn't kept in LDA"}, "the polar phase's last filled and first empty levels, in eV": {"HSE06": [0.02, -0.48]}}, "phases": {"polar orthorhombic (Pca2₁)": {"search": "PET-MAD relaxed 523 starts, of which 45 kept this phase, and r²SCAN+rVV10 refined 3.", "r²SCAN+rVV10": {"a_b_c_A": [5.24, 5.128, 5.163], "volume_per_cation_site_A3": 34.69, "by_element": {"Ho": {"coordination": 6.5, "bond_A": 2.278, "bader_charge_e": 2.19}, "Zr": {"coordination": 6.5, "bond_A": 2.143, "bader_charge_e": 2.68}, "O": {"coordination": 3.4, "bond_A": 2.161, "bader_charge_e": -1.36}}, "mean_anion_shifts_from_fluorite_A": {"tetragonal_along_a": 0.272, "polar_along_c": 0.179, "antipolar_along_c": 0.169}, "rms_shift_from_the_pure_phase_A": 0.28}, "r²SCAN": {"a_b_c_A": [5.259, 5.139, 5.175]}, "PBEsol": {"a_b_c_A": [5.227, 5.115, 5.151]}, "gap_eV": {"r²SCAN+rVV10": 3.9, "r²SCAN": 3.94, "PBEsol": 3.49, "HSE06": 5.02}, "lowest_sites_found": [{"what": "anion vacancy", "bonded_sites": ["Ho", "Ho", "Zr"], "nearest_dopant_A": 2.1, "nearest_vacancy_A": 2.9}, {"what": "anion vacancy", "bonded_sites": ["Ho", "Ho", "Zr"], "nearest_dopant_A": 2.1, "nearest_vacancy_A": 2.9}, {"what": "anion vacancy", "bonded_sites": ["Zr", "Zr", "Zr"], "nearest_dopant_A": 4.3, "nearest_vacancy_A": 5.1}]}, "monoclinic (P2₁/c)": {"search": "PET-MAD relaxed 307 starts, of which 193 kept this phase, and r²SCAN+rVV10 refined 18.", "r²SCAN+rVV10": {"a_b_c_A": [5.34, 5.202, 5.236], "angles_deg": [90.0, 90.0, 98.5], "volume_per_cation_site_A3": 35.97, "by_element": {"Ho": {"coordination": 6.6, "bond_A": 2.28, "bader_charge_e": 2.2}, "Zr": {"coordination": 6.4, "bond_A": 2.131, "bader_charge_e": 2.67}, "O": {"coordination": 3.3, "bond_A": 2.151, "bader_charge_e": -1.35}}}, "r²SCAN": {"a_b_c_A": [5.364, 5.22, 5.245], "angles_deg": [90.0, 90.0, 98.7]}, "PBEsol": {"a_b_c_A": [5.334, 5.197, 5.226], "angles_deg": [90.0, 90.0, 98.9]}, "LDA": {"a_b_c_A": [5.282, 5.155, 5.187], "angles_deg": [90.0, 90.0, 98.7]}, "gap_eV": {"r²SCAN+rVV10": 4.03, "r²SCAN": 4.06, "PBEsol": 3.58, "LDA": 3.54, "HSE06": 5.14}, "last_filled_and_first_empty_levels'_shifts_from_the_polar_phase_eV": {"HSE06": [-0.08, 0.04]}, "lowest_sites_found": [{"what": "anion vacancy", "bonded_sites": ["Ho", "Ho", "Zr"], "nearest_dopant_A": 2.1, "nearest_vacancy_A": 5.6}, {"what": "anion vacancy", "bonded_sites": ["Zr", "Zr", "Zr"], "nearest_dopant_A": 3.8, "nearest_vacancy_A": 5.2}, {"what": "anion vacancy", "bonded_sites": ["Zr", "Zr", "Zr"], "nearest_dopant_A": 3.6, "nearest_vacancy_A": 5.2}]}, "antipolar orthorhombic (Pbca)": {"search": "PET-MAD relaxed 395 starts, of which 202 kept this phase, and r²SCAN+rVV10 refined 11.", "r²SCAN+rVV10": {"a_b_c_A": [5.256, 5.1, 5.159], "volume_per_cation_site_A3": 34.57, "by_element": {"Ho": {"coordination": 6.8, "bond_A": 2.298, "bader_charge_e": 2.21}, "Zr": {"coordination": 6.6, "bond_A": 2.142, "bader_charge_e": 2.68}, "O": {"coordination": 3.4, "bond_A": 2.163, "bader_charge_e": -1.36}}}, "r²SCAN": {"a_b_c_A": [5.269, 5.112, 5.173]}, "PBEsol": {"a_b_c_A": [5.242, 5.089, 5.146]}, "gap_eV": {"r²SCAN+rVV10": 3.9, "r²SCAN": 3.96, "PBEsol": 3.48, "HSE06": 5.0}, "last_filled_and_first_empty_levels'_shifts_from_the_polar_phase_eV": {"HSE06": [-0.01, -0.02]}, "lowest_sites_found": [{"what": "anion vacancy", "bonded_sites": ["Ho", "Ho", "Zr"], "nearest_dopant_A": 2.0, "nearest_vacancy_A": 5.3}, {"what": "anion vacancy", "bonded_sites": ["Zr", "Zr", "Zr"], "nearest_dopant_A": 3.7, "nearest_vacancy_A": 4.8}, {"what": "anion vacancy", "bonded_sites": ["Ho", "Zr", "Zr"], "nearest_dopant_A": 2.0, "nearest_vacancy_A": 4.8}]}, "tetragonal (P4₂/nmc)": {"search": "PET-MAD relaxed 211 starts, of which 211 kept this phase, and r²SCAN+rVV10 refined 18.", "r²SCAN+rVV10": {"a_b_c_A": [5.146, 5.14, 5.143], "volume_per_cation_site_A3": 34.01, "by_element": {"Ho": {"coordination": 7.8, "bond_A": 2.323, "bader_charge_e": 2.22}, "Zr": {"coordination": 6.8, "bond_A": 2.157, "bader_charge_e": 2.69}, "O": {"coordination": 3.6, "bond_A": 2.181, "bader_charge_e": -1.36}}, "rms_shift_from_the_pure_phase_A": 0.23, "share_of_Hf_and_Zr_with_eight_bonds_of_those_that_vacancies_allow": 0.74}, "r²SCAN": {"a_b_c_A": [5.164, 5.157, 5.159]}, "PBEsol": {"a_b_c_A": [5.131, 5.125, 5.129]}, "LDA": {"a_b_c_A": [5.085, 5.081, 5.085]}, "gap_eV": {"r²SCAN+rVV10": 4.27, "r²SCAN": 4.28, "PBEsol": 3.77, "LDA": 3.74, "HSE06": 5.41}, "last_filled_and_first_empty_levels'_shifts_from_the_polar_phase_eV": {"HSE06": [0.04, 0.43]}, "note": "It's nearer to the cubic phase than to the tetragonal one, and that shift is from the cubic one.", "lowest_sites_found": [{"what": "anion vacancy", "bonded_sites": ["Zr", "Zr", "Zr", "Zr"], "nearest_dopant_A": 4.3, "nearest_vacancy_A": 5.8}, {"what": "anion vacancy", "bonded_sites": ["Zr", "Zr", "Zr", "Zr"], "nearest_dopant_A": 4.3, "nearest_vacancy_A": 5.7}, {"what": "anion vacancy", "bonded_sites": ["Zr", "Zr", "Zr", "Zr"], "nearest_dopant_A": 4.3, "nearest_vacancy_A": 5.7}]}, "non-polar orthorhombic (Pbcn)": {"search": "PET-MAD relaxed 507 starts, of which 0 kept this phase, and r²SCAN+rVV10 refined 2.", "not_found": "In r²SCAN+rVV10 it relaxed to a structure nearer to the cubic phase. It ended 0.37 Å rms from the pure cubic phase, with 8 atoms over 0.7 Å from its sites, and 21% of the way to the polar phase. That end lies at -60.1 meV per formula unit from the polar phase."}}, "r²SCAN+rVV10_structure_of_the_polar_phase": {"cell_A": [[10.481, 0.0, 0.0], [0.0, 10.257, 0.0], [0.0, 0.0, 10.325]], "fractional_positions": {"Ho": "0.0125 0.9962 0.0023; 0.2331 0.5309 0.2461; 0.5172 0.2288 0.2611; 0.5075 0.5136 0.5181; 0.5065 0.7555 0.7549; 0.7292 0.5079 0.2543", "Zr": "0.0075 0.0054 0.4881; 0.9847 0.2506 0.2448; 0.9814 0.2388 0.7448; 0.0178 0.5073 0.9935; 0.0173 0.5119 0.4932; 0.9778 0.7435 0.2415; 0.9925 0.7424 0.7490; 0.2402 0.0111 0.2548; 0.2307 0.0045 0.7445; 0.2546 0.2299 0.9859; 0.2361 0.2496 0.5152; 0.2437 0.5133 0.7436; 0.2675 0.7424 0.9925; 0.2671 0.7512 0.5013; 0.5097 0.0079 0.0070; 0.4861 0.0107 0.5172; 0.4875 0.2440 0.7597; 0.5112 0.5092 0.9999; 0.4871 0.7475 0.2440; 0.7556 0.0057 0.2407; 0.7361 0.0047 0.7428; 0.7694 0.2385 0.9969; 0.7599 0.2350 0.4987; 0.7411 0.4953 0.7594; 0.7648 0.7322 0.9897; 0.7666 0.7342 0.5144", "O": "0.1439 0.1471 0.1307; 0.1040 0.1470 0.3788; 0.1223 0.1321 0.6249; 0.1175 0.1430 0.8685; 0.0834 0.4005 0.1559; 0.1832 0.4074 0.4135; 0.0853 0.3877 0.6534; 0.1815 0.4009 0.9120; 0.1234 0.6593 0.1138; 0.1115 0.6566 0.3745; 0.1401 0.6363 0.6192; 0.1192 0.6331 0.8674; 0.0741 0.9112 0.1951; 0.1764 0.9156 0.4254; 0.0810 0.8924 0.6527; 0.1756 0.8903 0.8974; 0.3859 0.1237 0.1248; 0.3589 0.1532 0.3877; 0.3716 0.1294 0.6351; 0.3608 0.1006 0.8762; 0.3436 0.3734 0.6345; 0.4205 0.3408 0.9261; 0.3826 0.6212 0.1187; 0.3686 0.6287 0.3794; 0.3781 0.6334 0.6321; 0.3680 0.6045 0.8766; 0.3215 0.8582 0.1596; 0.4197 0.8767 0.3935; 0.3500 0.8827 0.6430; 0.4253 0.8509 0.9282; 0.6486 0.1347 0.1236; 0.6258 0.0828 0.3874; 0.6252 0.1428 0.6322; 0.6107 0.1344 0.8790; 0.5237 0.4187 0.1784; 0.6344 0.3616 0.4128; 0.5765 0.4013 0.6961; 0.6765 0.3981 0.9349; 0.6292 0.6483 0.1225; 0.6199 0.6726 0.3839; 0.6501 0.6238 0.6317; 0.6253 0.6288 0.8791; 0.5821 0.9074 0.1723; 0.6108 0.8881 0.6069; 0.6666 0.8894 0.8916; 0.8888 0.1128 0.1276; 0.8636 0.1223 0.3694; 0.8801 0.1023 0.6179; 0.8605 0.1074 0.8661; 0.8218 0.3411 0.1631; 0.9155 0.3589 0.4135; 0.8230 0.3399 0.6628; 0.9285 0.3451 0.9094; 0.8850 0.6084 0.1205; 0.8706 0.6184 0.3808; 0.8933 0.6066 0.6254; 0.8707 0.5986 0.8739; 0.8293 0.8512 0.1457; 0.8788 0.8726 0.3983; 0.8360 0.8455 0.6679; 0.9224 0.8319 0.9091"}}, "notes_on_the_results": {"doubts": ["The cell that is listed as the polar phase is strongly distorted, and lies 37% of the way to the tetragonal phase. The other energies count from it.", "Of two searches for the stress-free polar phase, before any neutral vacancy was added, the less distorted cell was kept, which lay 37% of the way to another phase or variant. The other, at 41%, was 8 meV per formula unit lower in r²SCAN+rVV10.", "In LDA, the polar phase relaxed to a structure nearer to the tetragonal phase. It ended 0.22 Å rms from the pure tetragonal phase, with 1 atom over 0.7 Å from its sites, and 13% of the way to the polar phase.", "The cell that is listed as the antipolar phase is strongly distorted, and lies 26% of the way to the cubic phase.", "Of two searches for the stress-free antipolar phase, before any neutral vacancy was added, the less distorted cell was kept, which lay 26% of the way to another phase or variant. The other, at 38%, was 19 meV per formula unit lower in r²SCAN+rVV10.", "In LDA, the antipolar phase relaxed to a structure nearer to the cubic phase. It ended 0.20 Å rms from the pure cubic phase, with 0 atoms over 0.7 Å from its sites, and 11% of the way to the polar phase.", "Of the Hf and Zr that could have eight bonds in the tetragonal cell, fewer keep them in r²SCAN (43%) than in r²SCAN+rVV10 (74%). So that cell has distorted there, and part of the difference between the functionals is one of structure."]}, "run_times": ["one phase's search with PET-MAD, and its r²SCAN+rVV10 relaxations in our DFT code, 20 runs (93 atoms): 1,164 to 8,553 s each on 8 vCPUs (AMD EPYC 9755, Intel Xeon).", "tighter r²SCAN+rVV10 relaxations of the phases in our DFT code, 10 runs (93 atoms): 54 to 170 s each on 8 vCPUs (AMD EPYC 9755).", "r²SCAN+rVV10 single points in our DFT code, with a search for lower electronic states and Bader charges (93 atoms): 1,020 s on 8 vCPUs (AMD EPYC 9755).", "the phases, bands and saddle relaxed again in r²SCAN, in our DFT code, with steps from PET-MAD (93 atoms): 331 s on 8 vCPUs (AMD EPYC 9755).", "tighter r²SCAN relaxations of the phases in our DFT code (93 atoms): 243 s on 8 vCPUs (AMD EPYC 9755).", "r²SCAN single points in our DFT code, with a search for lower electronic states (93 atoms): 384 s on 8 vCPUs (AMD EPYC 9755).", "the phases, bands and saddle relaxed again in PBEsol, in our DFT code, with steps from PET-MAD (93 atoms): 186 s on 8 vCPUs (AMD EPYC 9755).", "tighter PBEsol relaxations of the phases in our DFT code (93 atoms): 165 s on 8 vCPUs (AMD EPYC 9755).", "PBEsol single points in our DFT code, with a search for lower electronic states (93 atoms): 269 s on 8 vCPUs (AMD EPYC 9755).", "the phases, bands and saddle relaxed again in LDA, in our DFT code, with steps from PET-MAD (93 atoms): 621 s on 8 vCPUs (AMD EPYC 9755).", "tighter LDA relaxations of the phases in our DFT code (93 atoms): 69 s on 8 vCPUs (AMD EPYC 9755).", "LDA single points in our DFT code, with a search for lower electronic states (93 atoms): 181 s on 8 vCPUs (AMD EPYC 9755).", "HSE06 single points in our DFT code, with a search for lower electronic states (93 atoms): 39 s on one H100."]}